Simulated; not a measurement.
{"formula": "ZrTi2Mn9", "space_group": "C2/m", "property": "Bader charges", "method": {"name": "r²SCAN, with Bader's analysis of the density", "program": "our DFT code", "known_error": "In our tests on over 100 crystals, our DFT code's and VASP's mean charges of an element differed by 0.01 e in the median, and by about 0.3 e at most, in perchlorates, where our DFT code's match a calculation with all the electrons."}, "notes": ["Sites are numbered by element in the order of the structure's list, and are given only where an element's atoms differ by 0.05 e or more.", "A Bader charge is not an oxidation state: in a salt it's usually smaller, and in an alloy it also counts how the atoms share the space.", "Our own script averages the atoms' charges, and gives any maximum of the density on a bond between two like atoms of a non-metal or metalloid to those atoms.", "Electrons between the atoms, as in an electride, count as an atom's unless the density has a maximum there.", "The remaining notes are on the crystal's structure and ground state.", "r²SCAN can give a metal moments that are too large, or that the real one lacks, and can choose the wrong order.", "r²SCAN's large moments on Mn made several metals' volumes over 5% too large in our tests."], "values": {"mean_charges_e": {"Zr": 1.44, "Ti": 1.2, "Mn": -0.43}, "charges_of_unlike_sites_e": {"Mn1": -0.55, "Mn2": -0.34, "Mn3": -0.38, "Mn4": -0.46}, "mean_basin_volumes_Å3": {"Zr": 15.6, "Ti": 11.8, "Mn": 15.3}}, "structure": {"cell": {"a": 8.692, "b": 5.083, "c": 8.568, "beta": 110.73}, "sites": [["Zr", "2a", 0, 0, 0], ["Ti", "4i", 0.1278, 0, 0.4238], ["Mn", "2d", 0, 0.5, 0.5], ["Mn", "4i", 0.3344, 0, 0.0108], ["Mn", "4i", 0.4079, 0, 0.7338], ["Mn", "8j", 0.173, 0.2469, 0.7413]], "relaxed_in": "r²SCAN", "starting_structure": "a calculated one from the Alexandria database"}, "ground_state": {"method": "r²SCAN", "program": "our DFT code", "energy_above_hull_meV_per_atom": 68, "magnetic_order": "antiferromagnetic"}, "notes_on_the_results": {"notes": ["The remaining notes are on the crystal's structure and ground state.", "The crystal's relaxation began in space group R-3m with 12 atoms in the primitive cell, and didn't keep that symmetry."]}, "run_times": {"this_property": ["Our DFT code, r²SCAN single point with Bader charges (24 atoms, 270 k-points, spin-polarised): 3.7 min on 16 vCPUs (AMD EPYC)."]}}